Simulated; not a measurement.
{"formula": "FeCo6", "space_group": "C2/m", "property": "orbital make-up of the electronic states", "method": {"name": "r²SCAN, with Löwdin's projections of the states", "program": "our DFT code", "known_error": "In our tests on 61 crystals, our DFT code and VASP agreed within 0.05 eV on a centre and 1 point on a share nine times in ten, but another choice of orbitals often changes a share by 10 to 60% of itself, and typically moves a centre by 0.1 eV, or by 0.3 for an early metal's d and 0.7 for a metal's p."}, "notes": ["Our DFT code projects the states on free atoms' orbitals, made orthogonal by Löwdin's method, and our own script averages over energy, so counts and shares are approximate.", "A shell's centre is the mean energy of the middle 80% of its filled states, over all its element's atoms, and its marks are the means around their 10% and 90% points. Its count includes its share of the bonds, so a formally empty shell has one too.", "Energies are from the Fermi level, and states are counted down to −12 eV. A shell may have gaps between its marks, so its centre is a mean and needn't be a level. Weight in a distant band can pull a mark far out, and the centre too.", "Densities of states are of both spins, and are converged to about 5%, except beside narrow peaks and in dips. Those at the Fermi level are averaged over about 0.1 eV, so beside a steep edge they take in its tail.", "The rest of the states lies in shells that aren't named, such as most elements' outer s, or in no orbital, as between the atoms. Most metals' empty p shells aren't projected on, so their neighbours' counts and shares take in part of that weight.", "The remaining notes are on the crystal's structure and ground state.", "r²SCAN puts the magnetic metals Cr, Fe and Co too low in energy beside many of their compounds, so one that has been made can seem unstable, most of all where that element is among its competing phases.", "r²SCAN can give a metal moments that are too large, or that the real one lacks, and can choose the wrong order."], "values": {"filled_shells": {"Fe 3d": {"electrons_per_atom": 6.7, "centre_eV": -3.31, "lower_mark_eV": -5.5, "upper_mark_eV": -1.5}, "Co 3d": {"electrons_per_atom": 7.7, "centre_eV": -3.23, "lower_mark_eV": -5.3, "upper_mark_eV": -1.4}}, "states_at_the_fermi_level_per_eV_per_atom": 0.86, "mean_states_per_eV_per_atom_in_ranges_from_the_fermi_level": {"−1.5 to 0 eV": 0.51, "−0.3 to 0 eV": 0.76, "0 to 0.3 eV": 0.92, "0 to 1.5 eV": 1.26}, "shares_at_the_fermi_level_percent": {"Co 3d": 82, "Fe 3d": 7, "the rest": 12}, "states_at_the_fermi_level_per_eV_per_atom_of_its_element": {"Fe 3d": 0.4, "Co 3d": 0.82}}, "structure": {"cell": {"a": 8.429, "b": 3.969, "c": 4.662, "beta": 95.77}, "sites": [["Fe", "2a", 0, 0, 0], ["Co", "4i", 0.1432, 0, 0.5753], ["Co", "4i", 0.2847, 0, 0.1434], ["Co", "4i", 0.4278, 0, 0.7135]], "relaxed_in": "r²SCAN", "starting_structure": "a calculated one from the Alexandria database"}, "ground_state": {"method": "r²SCAN", "program": "our DFT code", "energy_above_hull_meV_per_atom": 6, "magnetic_order": "ferromagnetic"}, "notes_on_the_results": {"notes": ["Within 1.5 eV of the Fermi level the density of states, per eV and atom and averaged over about 0.1 eV, is highest (1.80) at +1.25 eV. It stays above half of that from +0.12 to +1.48 eV. Within 1.5 eV of the Fermi level it is lowest (0.35) at −0.95 eV."]}, "run_times": {"this_property": ["Our DFT code, r²SCAN single point with density of states (7 atoms, 800 k-points, 4,536-point k-mesh for the density of states, spin-polarised): 82 s on 16 vCPUs (AMD EPYC)."]}}